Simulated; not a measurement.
{"formula": "Tl2MnTi2S6", "space_group": "C2/m", "property": "magnetic ground state among collinear orders", "method": {"name": "r²SCAN", "program": "dft", "known_error": "On insulators without a U in our tests, it told rightly whether a magnet has a net moment or is an antiferromagnet in 124 of 135, missed measured ordered moments by 0.4 μB on average, and gave an order to 9 of 22 that really have none. Its competing phases and elements may have used any of our builds. Put on one zero, their energies agreed within 0.13 meV per atom in nine of ten, but about one magnetic run in fifty ended in another state."}, "notes": ["The moments are spins alone, and a site's is that within a sphere whose radius is about 0.4 of its atom's shortest bond.", "The values with spin–orbit coupling rest on a further run, with no atom moved and the spins started along c. All the others leave it out."], "caution": "Some of these results are doubtful; see the notes after them.", "values": {"magnetic_order": "ferromagnetic", "kind_of_order_is_decided_in_this_method": true, "net_moment_μB_per_formula_unit": 5.0, "magnetisation_T": 0.23, "site_moments_μB": {"Mn": 4.21, "Ti": 0.15}, "with_spin_orbit": {"sizes_of_spin_moments_μB": {"Mn": 4.21}, "net_spin_moment_μB_per_formula_unit": 4.99}, "without_it_on_the_same_k_points": {"sizes_of_spin_moments_μB": {"Mn": 4.21}, "net_spin_moment_μB_per_formula_unit": 5.0}, "list_of_orders": [{"order": "parallel spins", "energy_meV_per_magnetic_atom": 0}, {"order": "spins opposed in none of the Mn–Mn pairs at 6.20 Å and all at 7.76 Å", "energy_meV_per_magnetic_atom": 1.5}, {"order": "spins opposed in 2/3 of the Mn–Mn pairs at 6.20 Å and all at 7.76 Å", "energy_meV_per_magnetic_atom": 3.1}, {"order": "spins opposed in 2/3 of the Mn–Mn pairs at 6.20 Å and half at 7.76 Å", "energy_meV_per_magnetic_atom": 3.5}]}, "structure": {"cell": {"a": 6.193, "b": 10.749, "c": 7.757, "beta": 104.83}, "sites": [["Tl", "4g", 0, 0.1636, 0], ["Mn", "2c", 0, 0, 0.5], ["Ti", "4h", 0, 0.3331, 0.5], ["S", "4i", 0.2887, 0, 0.3174], ["S", "8j", 0.2316, 0.1728, 0.6829]], "relaxed_in": "r²SCAN", "starting_structure": "a calculated one from the Alexandria database"}, "ground_state": {"method": "r²SCAN", "program": "dft", "energy_above_hull_meV_per_atom": 12}, "notes_on_the_results": {"notes": ["By their coarse meshes of k-points, the list's energies can be several meV off.", "This is the lowest state found from seven collinear starts. The list's distances and energies, per Mn, are from rougher runs with fewer k-points, on the structure relaxed from parallel spins. With the full k-points, and relaxed only where that promised a gain, the best other state lies 1.8 meV per Mn higher. The list leaves out further states, from +4.2 up.", "Without a U, the gap in r²SCAN of a compound with moments on an open d shell can be several times too narrow."]}}